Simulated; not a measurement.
{"formula": "SrBi2O4", "space_group": "C2/m", "property": "point defect", "of": {"defect": "interstitial H"}, "method": {"name": "r²SCAN+rVV10 supercell at one k-point, searched from several starting structures in PBEsol, corrected for its size, and set against HSE06's band edges, with the energies of the states that are stable or nearly so from a larger supercell of 140 atoms", "program": "VASP 6.6.1, with our DFT code for the band edges and the permittivity, and pydefect 0.10.1 for the correction", "known_error": "Hydrogen's levels were 0.07 eV from measured ones on average in eight semiconductors, though in wide gaps it came out deep where a shallow state is also seen; formation energies were 0.5 eV off for Schottky and Frenkel pairs, nearly all in halides, and a like calculation of neutral oxygen vacancies was 0.8 eV off; those tests had no larger supercell."}, "notes": ["Charges from +1 to −1 were calculated, in a supercell of 56 atoms whose images lie 10.5 Å apart. There, at one mean-value k-point, away from Γ, VASP relaxed 24 defect structures with PBEsol, and then, with r²SCAN+rVV10, the best at each charge that the defect held. A relaxation stops, often at its first step in the second functional, once it is predicted to gain under 4 meV more in the first or 8 meV in the second, and that gain is counted. One that runs out of steps may have up to 50 meV left. The size correction (after Kumagai and Oba) uses a static permittivity of 9 to 26 by axis.", "Only its likeliest places were calculated, so a lower one may have been missed. Only the nearest neighbours are listed, so longer bonds may be left out. In such a compound of Bi, HSE06's gap may be too wide as well as too narrow, and the levels' depths err with it. The edges' error also passes into the formation energies of charged states, and of those with a shallow or localised carrier.", "The remaining notes are on the crystal's structure and ground state.", "Without spin–orbit coupling, a wide gap in r²SCAN+rVV10 of an oxide of Bi is typically within about 10% of the measured edge of absorption.", "With spin–orbit coupling a gap in r²SCAN+rVV10 is usually too narrow, so it needn't be nearer the real one than the gap without."], "values": {"host_band_gap_eV": 3.73, "stable_charges": [1, -1], "transition_levels": [{"charges": "+1/-1", "above_valence_band_eV": 3.23, "below_conduction_band_eV": 0.5}], "formation_energy_with_fermi_level_at_valence_band_top_eV": {"+1": -1.97, "-1": 4.49}, "formation_energy_with_fermi_level_in_mid_gap_eV": -0.1, "growth_for_these_energies": {"favours_the_defect": "most", "chemical_potentials_from_elements_at_0_K_eV": {"H": -0.71}, "in_equilibrium_with": ["H₂ gas at 1000 K and 1 bar"]}}, "structure": {"cell": {"a": 19.22, "b": 4.328, "c": 5.991, "beta": 93.55}, "sites": [["Sr", "4i", 0.2349, 0, 0.2605], ["Bi", "4i", 0.101, 0, 0.8121], ["Bi", "4i", 0.4248, 0, 0.7258], ["O", "4i", 0.0914, 0, 0.1713], ["O", "4i", 0.2056, 0, 0.8501], ["O", "4i", 0.3267, 0, 0.5764], ["O", "4i", 0.4057, 0, 0.0739]], "relaxed_in": "r²SCAN+rVV10", "starting_structure": "a calculated one from the Materials Project"}, "ground_state": {"method": "r²SCAN+rVV10", "program": "our DFT code", "energy_above_hull_meV_per_atom": 0, "magnetic_order": "none"}, "notes_on_the_results": {"notes": ["Aligned by the mean electrostatic potential, HSE06's valence-band top lies 0.52 eV below r²SCAN+rVV10's, and its conduction-band bottom 0.18 eV above r²SCAN+rVV10's, whose gap is 3.03 eV with the supercell's settings. These values leave out spin–orbit coupling, which narrows the ground state's gap by 0.17 eV. Unless it is said below, a deep level stays put while those edges move, so its depth changes by that edge's shift.", "With r²SCAN+rVV10, VASP also relaxed the states that are stable or nearly so in a larger supercell, of 140 atoms whose images lie 14.5 Å apart, and corrected them likewise. That changed their energies by −0.01 eV at +1, 0.00 eV at 0 and 0.00 eV at −1. The results include those changes, while the structures and any other state's energy are the first cell's. Counting from the valence-band top, the first cell alone gave (+1/−1) at 3.23 eV.", "The level (+1/−1) takes more than one electron at once (negative U), and there the charge 0 lies 0.47 eV higher by a hydrogen-like estimate.", "At a charge of +1, it has 1 O at 1.05 Å. At a charge of −1, it has 4 Bi at 2.49 to 2.70 Å and 2 O at 2.84 Å.", "H₂ is taken as no richer than at 1000 K and 1 bar, and all else is at 0 K. Steam and hydrogen's other gaseous compounds are counted only as solids at 0 K, so in a crystal that hydrogen reduces easily the true formation energy is higher. With the Fermi level less than 1.97 eV above the valence-band top its energy is below zero, so it would form until it had pushed the Fermi level back."]}, "run_times": {"this_property": ["Our DFT code, r²SCAN single point, 2 runs (14 atoms): 7 s (36 k-points) and 18 s (160 k-points) on 4 vCPUs (AMD EPYC).", "Our DFT code, r²SCAN single point with band energies (14 atoms, 36 k-points, bands at 94 k-points): 7 s on 16 vCPUs (AMD EPYC).", "Our DFT code, r²SCAN single point with band energies, 3 runs (14 atoms): from 8 s (100 k-points, bands at 4 k-points) to 13 s (36 k-points, bands at 32 k-points) on 4 vCPUs (AMD EPYC), summing to 32 s.", "Our DFT code, HSE06 single point with band energies (14 atoms, 25 k-points, bands at 9 k-points): 52 s on 16 vCPUs (AMD EPYC).", "Our DFT code, r²SCAN DFPT Γ-point phonons, permittivity and Born charges with their ground state (14 atoms, 36 k-points, further k-points of its own for the field's response): 56 s on 4 vCPUs (AMD EPYC 9R45).", "pydefect, finite-size charge corrections, 26 runs: 2 to 3 s each on 4 vCPUs (AMD EPYC), summing to 71 s.", "Its runs, timed or not, include those on the perfect crystal, and any on an element, but not those behind its hull of competing phases."]}}